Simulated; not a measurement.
{"formula": "Sc2TaFe2", "space_group": "Cmmm", "property": "relaxed structure and formation energy", "method": {"name": "r²SCAN", "program": "dft", "known_error": "On magnetic metals in our tests, it missed measured formation enthalpies by 0.08 eV per atom and volumes by 2% on average. Its competing phases and elements may have used any of our builds. Put on one zero, their energies agreed within 0.13 meV per atom in nine of ten, but about one magnetic run in fifty ended in another state."}, "notes": ["A learned potential took the relaxation's first steps, and DFT finished it. No distortion of lower symmetry was looked for, except any that an order of spins or orbitals brings, so the crystal may be unstable against one.", "The values with spin–orbit coupling rest on a further run, with no atom moved and the spins started along c. All the others leave it out.", "The hull is built from a list of measured and predicted phases of these elements, in the same method. Most of those were relaxed by a learned potential and then loosely by DFT, which in a few left the potential's cell as it was.", "In our tests the cohesive energies of 22 transition metals missed by 0.4 eV per atom on average, and a compound carries its elements' errors in proportion.", "The states at the Fermi level are averaged over about 0.1 eV.", "The formation energy is relative to hcp Sc (ferromagnetic in r²SCAN, unlike the real metal; the moments lower that metal by about 40 meV per Sc atom), bcc Ta and ferromagnetic bcc Fe.", "Our list of phases has no other structure of this formula, so none was compared.", "r²SCAN puts the magnetic metals Cr, Fe and Co too low in energy beside many of their compounds, so one that has been made can seem unstable, most of all where that element is among its competing phases. In our tests, the formation energies of CoSb, Co₂P, Zr₂Co, HfCo₂, FeGe, FeSi and Cr₃Si lay about 0.1 to 0.2 eV per atom above measured ones, but those of Pt's alloys with Cr or Fe (CrPt₃, FePt, FePt₃ and Fe₃Pt) lay about as far below.", "r²SCAN can give a metal moments that are too large, or that the real one lacks, and can choose the wrong order."], "caution": "Some of these results are doubtful; see the notes after them.", "values": {"formation_energy_eV_per_atom": 0.035, "energy_above_hull_meV_per_atom": 136, "cohesive_energy_eV_per_atom": 5.03, "band_gap_eV": 0.0, "states_at_fermi_level_per_eV_per_atom": 0.62, "unenhanced_sommerfeld_coefficient_mJ_per_K2_per_mol_of_atoms": 1.45, "density_g_per_cm3": 7.29, "volume_Å3_per_atom": 17.43, "magnetic_order": "antiferromagnetic", "kind_of_order_is_decided_in_this_method": true, "net_moment_μB_per_formula_unit": 0.0, "formation_energy_with_spin_orbit_eV_per_atom": 0.03, "band_gap_with_spin_orbit_eV": 0.0, "states_at_fermi_level_with_spin_orbit_per_eV_per_atom": 0.61, "dimensions_of_bonding": 3, "is_polar": false, "nearest_neighbours_Å": {"Ta–Fe": 2.6, "Sc–Fe": 2.71}, "neighbours": {"Sc": "4 Fe at 2.71 Å, 6 Sc (2 at 3.01, 2 at 3.07 and 2 at 3.55 Å) and 1 Ta at 3.12 Å", "Ta": "8 Fe at 2.60 Å, 4 Ta (2 at 3.01 and 2 at 3.07 Å) and 2 Sc at 3.12 Å", "Fe": "4 Ta at 2.60 Å, 4 Sc at 2.71 Å and 5 Fe (1 at 2.94, 2 at 3.01 and 2 at 3.07 Å)"}, "lowest_mixture_of_other_formulas": [{"formula": "ScFe2", "space_group": "Fd-3m", "share_of_atoms": 0.6, "formation_energy_eV_per_atom": -0.164, "structure_is_from": "the Materials Project"}, {"formula": "Ta", "space_group": "P-42_1m", "share_of_atoms": 0.2, "formation_energy_eV_per_atom": -0.01, "lies_below_the_elements_reference": true, "structure_is_from": "the Materials Project"}, {"formula": "Sc", "share_of_atoms": 0.2}], "energy_above_that_mixture_meV_per_atom": 136}, "structure": {"cell": {"a": 3.071, "b": 18.888, "c": 3.005}, "sites": [["Sc", "4i", 0, 0.1654, 0], ["Ta", "2a", 0, 0, 0], ["Fe", "4j", 0, 0.4221, 0.5]], "relaxed_in": "r²SCAN", "before_relaxation": {"source": "a calculated one from the Alexandria database", "space_group": "Cmmm", "cell": {"a": 3.027, "b": 19.065, "c": 3.003}, "sites": [["Sc", "4i", 0, 0.1656, 0], ["Ta", "2a", 0, 0, 0], ["Fe", "4j", 0, 0.4215, 0.5]]}}, "notes_on_the_results": {"notes": ["In a separate calculation of its elastic constants at 0 K, a strain lowered the structure's energy, so it came out mechanically unstable. These values are for it undistorted."]}, "run_times": {"relaxation_and_ground_state": ["The learned potential PET-OMat, first guess at the structure, which DFT may not use (5 atoms): 8 s on 4 vCPUs (Intel Xeon).", "r²SCAN single point, 19 runs: from 6 s (5 atoms, 392 k-points, light settings) to 51 s (10 atoms, 192 k-points, spin-polarised, light settings) on 4 vCPUs (Intel Xeon), summing to 9.5 min.", "r²SCAN single point, 16 runs (spin-polarised): from 10 s (10 atoms, 240 k-points, light settings) to 2.6 min (10 atoms, 784 k-points) on 16 vCPUs, summing to 10 min.", "r²SCAN relaxation (5 atoms, 528 k-points, 6 steps): 21 s on 4 vCPUs (Intel Xeon).", "r²SCAN relaxation, 12 runs (spin-polarised): from 20 s (5 atoms, 384 k-points, 13 steps) to 4.9 min (10 atoms, 560 k-points, 10 steps) on 16 vCPUs, summing to 13 min.", "r²SCAN single point, 6 runs (5 atoms, spin-polarised, light settings): from 34 s (480 k-points) to 64 s (392 k-points) on 4 vCPUs (Intel Xeon), summing to 5.2 min.", "r²SCAN single point with band energies (10 atoms, 560 k-points, bands at 264 k-points, spin-polarised): 31 s on 16 vCPUs (Intel Xeon).", "r²SCAN single point with density of states (10 atoms, 120 k-points, 960-point k-mesh for the density of states, spin-polarised): 26 s on 16 vCPUs (Intel Xeon).", "r²SCAN+SOC single point with density of states (10 atoms, 120 k-points, 960-point k-mesh for the density of states): 81 s on 16 vCPUs (Intel Xeon).", "Together these used 8.0 vCPU-hours."]}}